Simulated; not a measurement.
{"formula": "MgP6N12H4", "space_group": "Cmce", "property": "shifts of the vibrations at Γ with pressure", "method": {"name": "harmonic modes at Γ, from force constants by perturbation theory in r²SCAN, in cells with 2% less and more volume, with the shape and atoms relaxed", "program": "The DFT code, with our own scripts for the modes and their slopes", "known_error": "In our tests on 14 insulators without moments, half of 62 measured slopes, all under 10 cm⁻¹ per GPa, were met within 0.4, and nine in ten within 1.1."}, "notes": ["A Grüneisen parameter is −d ln ν/d ln V, and a slope is that times the frequency over the bulk modulus, both at zero pressure and 0 K.", "In our tests, two codes' Grüneisen parameters differed by up to 0.15 for lines above 170 cm⁻¹, and mostly by up to 0.4 for those from 90 to 150, and none under 90 was compared. For a line near 90 cm⁻¹ that pressure softens fast, they were −5.9 and −4.4.", "Polar modes are taken at their transverse frequencies.", "The remaining notes are on the crystal's structure and ground state.", "The gap in r²SCAN is typically 20 to 30% too narrow, by our tests."], "values": {"highest_mode_slope_cm-1_per_GPa": -5.7, "highest_mode_gruneisen_parameter": -0.19, "least_gruneisen_parameter_of_modes_from_50_cm-1": null, "modes": [{"frequency_cm-1": 64, "symmetry": "B1g", "allowed_in": "Raman", "gruneisen_parameter": 3.8, "slope_cm-1_per_GPa": 2.2, "kinetic_energy_and_motion": "P 51%, N 48%"}, {"frequency_cm-1": 67, "symmetry": "Ag", "allowed_in": "Raman", "gruneisen_parameter": 3.0, "slope_cm-1_per_GPa": 1.8, "kinetic_energy_and_motion": "P 51%, N 47%"}, {"frequency_cm-1": 87, "symmetry": "B1u", "allowed_in": "infrared", "gruneisen_parameter": -0.1, "slope_cm-1_per_GPa": -0.1, "kinetic_energy_and_motion": "P 47%, N 41%"}, {"frequency_cm-1": 87, "symmetry": "Au", "allowed_in": "neither Raman nor infrared", "gruneisen_parameter": 0.6, "slope_cm-1_per_GPa": 0.4, "kinetic_energy_and_motion": "P 48%, N 40%"}, {"frequency_cm-1": 119, "symmetry": "B2u", "allowed_in": "infrared", "gruneisen_parameter": 0.1, "slope_cm-1_per_GPa": 0.2, "kinetic_energy_and_motion": "N 45%, P 44%"}, {"frequency_cm-1": 121, "symmetry": "B2g", "allowed_in": "Raman", "gruneisen_parameter": 2.0, "slope_cm-1_per_GPa": 2.2, "kinetic_energy_and_motion": "P 54%, N 45%"}, {"frequency_cm-1": 127, "symmetry": "B3g", "allowed_in": "Raman", "gruneisen_parameter": 2.1, "slope_cm-1_per_GPa": 2.4, "kinetic_energy_and_motion": "P 55%, N 44%"}, {"frequency_cm-1": 135, "symmetry": "B3g", "allowed_in": "Raman", "gruneisen_parameter": 1.6, "slope_cm-1_per_GPa": 1.9, "kinetic_energy_and_motion": "P 54%, N 46%"}, {"frequency_cm-1": 161, "symmetry": "B2u", "allowed_in": "infrared", "gruneisen_parameter": 0.1, "slope_cm-1_per_GPa": 0.2, "kinetic_energy_and_motion": "N 48%, P 40%"}, {"frequency_cm-1": 170, "symmetry": "Ag", "allowed_in": "Raman", "gruneisen_parameter": 1.09, "slope_cm-1_per_GPa": 1.7, "kinetic_energy_and_motion": "P 53%, N 45%"}, {"frequency_cm-1": 186, "symmetry": "B3u", "allowed_in": "infrared", "gruneisen_parameter": 0.78, "slope_cm-1_per_GPa": 1.3, "kinetic_energy_and_motion": "N 46%, P 35%, Mg 16%"}, {"frequency_cm-1": 201, "symmetry": "B1g", "allowed_in": "Raman", "gruneisen_parameter": 0.62, "slope_cm-1_per_GPa": 1.1, "kinetic_energy_and_motion": "N 53%, P 45%"}, {"frequency_cm-1": 212, "symmetry": "Ag", "allowed_in": "Raman", "gruneisen_parameter": 0.92, "slope_cm-1_per_GPa": 1.8, "kinetic_energy_and_motion": "N 52%, P 45%"}, {"frequency_cm-1": 213, "symmetry": "Au", "allowed_in": "neither Raman nor infrared", "gruneisen_parameter": 1.65, "slope_cm-1_per_GPa": 3.2, "kinetic_energy_and_motion": "N 98%"}, {"frequency_cm-1": 217, "symmetry": "B2g", "allowed_in": "Raman", "gruneisen_parameter": 1.59, "slope_cm-1_per_GPa": 3.1, "kinetic_energy_and_motion": "N 98%"}, {"frequency_cm-1": 237, "symmetry": "Au", "allowed_in": "neither Raman nor infrared", "gruneisen_parameter": 3.77, "slope_cm-1_per_GPa": 8.1, "kinetic_energy_and_motion": "Mg 83%"}, {"frequency_cm-1": 243, "symmetry": "B3u", "allowed_in": "infrared", "gruneisen_parameter": 3.44, "slope_cm-1_per_GPa": 7.6, "kinetic_energy_and_motion": "Mg 76%"}, {"frequency_cm-1": 252, "symmetry": "B1u", "allowed_in": "infrared", "gruneisen_parameter": 3.31, "slope_cm-1_per_GPa": 7.6, "kinetic_energy_and_motion": "Mg 86%"}, {"frequency_cm-1": 255, "symmetry": "B2u", "allowed_in": "infrared", "gruneisen_parameter": 2.98, "slope_cm-1_per_GPa": 6.9, "kinetic_energy_and_motion": "Mg 84%"}, {"frequency_cm-1": 266, "symmetry": "Au", "allowed_in": "neither Raman nor infrared", "gruneisen_parameter": 0.22, "slope_cm-1_per_GPa": 0.5, "kinetic_energy_and_motion": "N 66%, P 25%"}, {"frequency_cm-1": 275, "symmetry": "B2g", "allowed_in": "Raman", "gruneisen_parameter": 0.23, "slope_cm-1_per_GPa": 0.6, "kinetic_energy_and_motion": "N 63%, P 31%"}, {"frequency_cm-1": 278, "symmetry": "B3u", "allowed_in": "infrared", "gruneisen_parameter": 0.84, "slope_cm-1_per_GPa": 2.1, "kinetic_energy_and_motion": "N 92%"}, {"frequency_cm-1": 278, "symmetry": "B1u", "allowed_in": "infrared", "gruneisen_parameter": 1.29, "slope_cm-1_per_GPa": 3.2, "kinetic_energy_and_motion": "N 40%, Mg 39%"}, {"frequency_cm-1": 290, "symmetry": "B1g", "allowed_in": "Raman", "gruneisen_parameter": 0.84, "slope_cm-1_per_GPa": 2.2, "kinetic_energy_and_motion": "N 90%; shifts NH groups"}, {"frequency_cm-1": 293, "symmetry": "B1u", "allowed_in": "infrared", "gruneisen_parameter": 1.2, "slope_cm-1_per_GPa": 3.2, "kinetic_energy_and_motion": "N 52%, Mg 40%"}, {"frequency_cm-1": 307, "symmetry": "B3g", "allowed_in": "Raman", "gruneisen_parameter": 0.51, "slope_cm-1_per_GPa": 1.4, "kinetic_energy_and_motion": "N 79%; shifts NH groups"}, {"frequency_cm-1": 323, "symmetry": "B2u", "allowed_in": "infrared", "gruneisen_parameter": 1.62, "slope_cm-1_per_GPa": 4.7, "kinetic_energy_and_motion": "Mg 55%, N 40%"}, {"frequency_cm-1": 355, "symmetry": "Ag", "allowed_in": "Raman", "gruneisen_parameter": 1.23, "slope_cm-1_per_GPa": 4.0, "kinetic_energy_and_motion": "N 87%"}, {"frequency_cm-1": 362, "symmetry": "B3g", "allowed_in": "Raman", "gruneisen_parameter": 0.73, "slope_cm-1_per_GPa": 2.4, "kinetic_energy_and_motion": "N 63%, P 30%"}, {"frequency_cm-1": 362, "symmetry": "B1u", "allowed_in": "infrared", "gruneisen_parameter": 0.78, "slope_cm-1_per_GPa": 2.5, "kinetic_energy_and_motion": "N 60%, P 24%"}, {"frequency_cm-1": 362, "symmetry": "B2u", "allowed_in": "infrared", "gruneisen_parameter": 1.32, "slope_cm-1_per_GPa": 4.3, "kinetic_energy_and_motion": "N 53%, Mg 33%"}, {"frequency_cm-1": 371, "symmetry": "B1g", "allowed_in": "Raman", "gruneisen_parameter": 0.45, "slope_cm-1_per_GPa": 1.5, "kinetic_energy_and_motion": "N 73%, P 24%; shifts NH groups"}, {"frequency_cm-1": 375, "symmetry": "B3u", "allowed_in": "infrared", "gruneisen_parameter": 0.54, "slope_cm-1_per_GPa": 1.9, "kinetic_energy_and_motion": "N 76%, P 21%; shifts NH groups"}, {"frequency_cm-1": 378, "symmetry": "B2g", "allowed_in": "Raman", "gruneisen_parameter": 0.49, "slope_cm-1_per_GPa": 1.7, "kinetic_energy_and_motion": "N 49%, P 46%"}, {"frequency_cm-1": 380, "symmetry": "Au", "allowed_in": "neither Raman nor infrared", "gruneisen_parameter": 0.63, "slope_cm-1_per_GPa": 2.2, "kinetic_energy_and_motion": "N 54%, P 40%"}, {"frequency_cm-1": 383, "symmetry": "B2u", "allowed_in": "infrared", "gruneisen_parameter": 0.77, "slope_cm-1_per_GPa": 2.7, "kinetic_energy_and_motion": "N 59%, H 20%, P 18%"}, {"frequency_cm-1": 397, "symmetry": "B2g", "allowed_in": "Raman", "gruneisen_parameter": 0.26, "slope_cm-1_per_GPa": 0.9, "kinetic_energy_and_motion": "P 49%, N 48%"}, {"frequency_cm-1": 402, "symmetry": "Ag", "allowed_in": "Raman", "gruneisen_parameter": 0.96, "slope_cm-1_per_GPa": 3.5, "kinetic_energy_and_motion": "N 53%, H 31%, P 16%"}, {"frequency_cm-1": 407, "symmetry": "Au", "allowed_in": "neither Raman nor infrared", "gruneisen_parameter": 0.26, "slope_cm-1_per_GPa": 0.9, "kinetic_energy_and_motion": "P 51%, N 47%"}, {"frequency_cm-1": 409, "symmetry": "B1u", "allowed_in": "infrared", "gruneisen_parameter": null, "slope_cm-1_per_GPa": null, "kinetic_energy_and_motion": "N 53%, H 31%"}, {"frequency_cm-1": 422, "symmetry": "B3g", "allowed_in": "Raman", "gruneisen_parameter": 1.24, "slope_cm-1_per_GPa": 4.8, "kinetic_energy_and_motion": "H 51%, N 36%; turns NH groups"}, {"frequency_cm-1": 426, "symmetry": "B1g", "allowed_in": "Raman", "gruneisen_parameter": 0.24, "slope_cm-1_per_GPa": 0.9, "kinetic_energy_and_motion": "P 60%, N 39%"}, {"frequency_cm-1": 432, "symmetry": "B3u", "allowed_in": "infrared", "gruneisen_parameter": 0.36, "slope_cm-1_per_GPa": 1.4, "kinetic_energy_and_motion": "N 52%, P 46%"}, {"frequency_cm-1": 449, "symmetry": "B3u", "allowed_in": "infrared", "gruneisen_parameter": 0.44, "slope_cm-1_per_GPa": 1.8, "kinetic_energy_and_motion": "N 65%, P 28%"}, {"frequency_cm-1": 450, "symmetry": "B1u", "allowed_in": "infrared", "gruneisen_parameter": 1.19, "slope_cm-1_per_GPa": 4.9, "kinetic_energy_and_motion": "N 47%, H 46%"}, {"frequency_cm-1": 450, "symmetry": "Au", "allowed_in": "neither Raman nor infrared", "gruneisen_parameter": 0.48, "slope_cm-1_per_GPa": 2.0, "kinetic_energy_and_motion": "N 77%, P 17%"}, {"frequency_cm-1": 456, "symmetry": "B2u", "allowed_in": "infrared", "gruneisen_parameter": 1.63, "slope_cm-1_per_GPa": 6.7, "kinetic_energy_and_motion": "H 69%, N 24%; turns NH groups"}, {"frequency_cm-1": 459, "symmetry": "Ag", "allowed_in": "Raman", "gruneisen_parameter": 1.38, "slope_cm-1_per_GPa": 5.7, "kinetic_energy_and_motion": "H 57%, N 32%; turns NH groups"}, {"frequency_cm-1": 462, "symmetry": "B3g", "allowed_in": "Raman", "gruneisen_parameter": 0.86, "slope_cm-1_per_GPa": 3.6, "kinetic_energy_and_motion": "N 67%, H 26%"}, {"frequency_cm-1": 465, "symmetry": "B1g", "allowed_in": "Raman", "gruneisen_parameter": 0.55, "slope_cm-1_per_GPa": 2.3, "kinetic_energy_and_motion": "N 84%"}, {"frequency_cm-1": 468, "symmetry": "B2g", "allowed_in": "Raman", "gruneisen_parameter": 0.52, "slope_cm-1_per_GPa": 2.2, "kinetic_energy_and_motion": "N 85%"}, {"frequency_cm-1": 472, "symmetry": "B2u", "allowed_in": "infrared", "gruneisen_parameter": 0.76, "slope_cm-1_per_GPa": 3.3, "kinetic_energy_and_motion": "N 90%"}, {"frequency_cm-1": 481, "symmetry": "B1u", "allowed_in": "infrared", "gruneisen_parameter": 0.98, "slope_cm-1_per_GPa": 4.3, "kinetic_energy_and_motion": "N 75%, P 16%"}, {"frequency_cm-1": 484, "symmetry": "Ag", "allowed_in": "Raman", "gruneisen_parameter": 0.75, "slope_cm-1_per_GPa": 3.3, "kinetic_energy_and_motion": "N 87%"}, {"frequency_cm-1": 503, "symmetry": "B3g", "allowed_in": "Raman", "gruneisen_parameter": 1.08, "slope_cm-1_per_GPa": 4.9, "kinetic_energy_and_motion": "N 86%"}, {"frequency_cm-1": 513, "symmetry": "B2u", "allowed_in": "infrared", "gruneisen_parameter": 0.8, "slope_cm-1_per_GPa": 3.7, "kinetic_energy_and_motion": "N 64%, P 32%"}, {"frequency_cm-1": 518, "symmetry": "Ag", "allowed_in": "Raman", "gruneisen_parameter": 0.92, "slope_cm-1_per_GPa": 4.3, "kinetic_energy_and_motion": "N 70%, P 26%"}, {"frequency_cm-1": 562, "symmetry": "B1u", "allowed_in": "infrared", "gruneisen_parameter": 0.18, "slope_cm-1_per_GPa": 0.9, "kinetic_energy_and_motion": "N 51%, P 48%"}, {"frequency_cm-1": 569, "symmetry": "B3g", "allowed_in": "Raman", "gruneisen_parameter": 0.2, "slope_cm-1_per_GPa": 1.1, "kinetic_energy_and_motion": "N 54%, P 45%"}, {"frequency_cm-1": 572, "symmetry": "B2u", "allowed_in": "infrared", "gruneisen_parameter": 0.44, "slope_cm-1_per_GPa": 2.3, "kinetic_energy_and_motion": "N 51%, P 47%"}, {"frequency_cm-1": 578, "symmetry": "Ag", "allowed_in": "Raman", "gruneisen_parameter": 0.44, "slope_cm-1_per_GPa": 2.3, "kinetic_energy_and_motion": "N 54%, P 43%"}, {"frequency_cm-1": 589, "symmetry": "B3u", "allowed_in": "infrared", "gruneisen_parameter": 0.46, "slope_cm-1_per_GPa": 2.5, "kinetic_energy_and_motion": "P 55%, N 34%"}, {"frequency_cm-1": 591, "symmetry": "B1g", "allowed_in": "Raman", "gruneisen_parameter": 0.45, "slope_cm-1_per_GPa": 2.4, "kinetic_energy_and_motion": "P 53%, N 37%"}, {"frequency_cm-1": 592, "symmetry": "Au", "allowed_in": "neither Raman nor infrared", "gruneisen_parameter": 0.46, "slope_cm-1_per_GPa": 2.5, "kinetic_energy_and_motion": "P 56%, N 37%"}, {"frequency_cm-1": 595, "symmetry": "B2g", "allowed_in": "Raman", "gruneisen_parameter": 0.46, "slope_cm-1_per_GPa": 2.5, "kinetic_energy_and_motion": "P 54%, N 40%"}, {"frequency_cm-1": 605, "symmetry": "B1u", "allowed_in": "infrared", "gruneisen_parameter": 0.5, "slope_cm-1_per_GPa": 2.8, "kinetic_energy_and_motion": "N 51%, P 48%"}, {"frequency_cm-1": 620, "symmetry": "B3g", "allowed_in": "Raman", "gruneisen_parameter": 0.29, "slope_cm-1_per_GPa": 1.6, "kinetic_energy_and_motion": "P 53%, N 45%"}, {"frequency_cm-1": 673, "symmetry": "B2u", "allowed_in": "infrared", "gruneisen_parameter": 0.66, "slope_cm-1_per_GPa": 4.0, "kinetic_energy_and_motion": "P 51%, N 48%"}, {"frequency_cm-1": 673, "symmetry": "Ag", "allowed_in": "Raman", "gruneisen_parameter": 0.65, "slope_cm-1_per_GPa": 4.0, "kinetic_energy_and_motion": "P 51%, N 49%"}, {"frequency_cm-1": 690, "symmetry": "B1g", "allowed_in": "Raman", "gruneisen_parameter": 0.65, "slope_cm-1_per_GPa": 4.0, "kinetic_energy_and_motion": "H 69%, N 21%; turns NH groups"}, {"frequency_cm-1": 691, "symmetry": "B3u", "allowed_in": "infrared", "gruneisen_parameter": 0.65, "slope_cm-1_per_GPa": 4.1, "kinetic_energy_and_motion": "H 70%, N 21%; turns NH groups"}, {"frequency_cm-1": 707, "symmetry": "B2g", "allowed_in": "Raman", "gruneisen_parameter": 0.68, "slope_cm-1_per_GPa": 4.4, "kinetic_energy_and_motion": "H 62%, N 24%; turns NH groups"}, {"frequency_cm-1": 707, "symmetry": "Au", "allowed_in": "neither Raman nor infrared", "gruneisen_parameter": 0.7, "slope_cm-1_per_GPa": 4.5, "kinetic_energy_and_motion": "H 63%, N 23%; turns NH groups"}, {"frequency_cm-1": 723, "symmetry": "B1u", "allowed_in": "infrared", "gruneisen_parameter": 0.53, "slope_cm-1_per_GPa": 3.5, "kinetic_energy_and_motion": "N 79%, P 18%"}, {"frequency_cm-1": 735, "symmetry": "B3g", "allowed_in": "Raman", "gruneisen_parameter": 0.57, "slope_cm-1_per_GPa": 3.8, "kinetic_energy_and_motion": "N 88%"}, {"frequency_cm-1": 743, "symmetry": "Ag", "allowed_in": "Raman", "gruneisen_parameter": 0.47, "slope_cm-1_per_GPa": 3.2, "kinetic_energy_and_motion": "N 89%; shifts NH groups"}, {"frequency_cm-1": 743, "symmetry": "B2u", "allowed_in": "infrared", "gruneisen_parameter": 0.48, "slope_cm-1_per_GPa": 3.2, "kinetic_energy_and_motion": "N 88%; shifts NH groups"}, {"frequency_cm-1": 778, "symmetry": "B1g", "allowed_in": "Raman", "gruneisen_parameter": 0.6, "slope_cm-1_per_GPa": 4.2, "kinetic_energy_and_motion": "N 54%, P 34%; stretches P–N"}, {"frequency_cm-1": 778, "symmetry": "B2g", "allowed_in": "Raman", "gruneisen_parameter": 0.6, "slope_cm-1_per_GPa": 4.2, "kinetic_energy_and_motion": "N 47%, P 31%, H 23%"}, {"frequency_cm-1": 780, "symmetry": "B3u", "allowed_in": "infrared", "gruneisen_parameter": 0.6, "slope_cm-1_per_GPa": 4.2, "kinetic_energy_and_motion": "N 53%, P 35%; stretches P–N"}, {"frequency_cm-1": 780, "symmetry": "Au", "allowed_in": "neither Raman nor infrared", "gruneisen_parameter": 0.6, "slope_cm-1_per_GPa": 4.2, "kinetic_energy_and_motion": "N 46%, P 32%, H 22%; stretches P–N"}, {"frequency_cm-1": 805, "symmetry": "B1u", "allowed_in": "infrared", "gruneisen_parameter": 0.64, "slope_cm-1_per_GPa": 4.7, "kinetic_energy_and_motion": "N 55%, P 42%; stretches P–N"}, {"frequency_cm-1": 833, "symmetry": "B3g", "allowed_in": "Raman", "gruneisen_parameter": 0.69, "slope_cm-1_per_GPa": 5.2, "kinetic_energy_and_motion": "P 55%, N 44%; stretches P–N"}, {"frequency_cm-1": 833, "symmetry": "B1u", "allowed_in": "infrared", "gruneisen_parameter": 0.69, "slope_cm-1_per_GPa": 5.2, "kinetic_energy_and_motion": "P 55%, N 44%; stretches P–N"}, {"frequency_cm-1": 850, "symmetry": "B3g", "allowed_in": "Raman", "gruneisen_parameter": 0.75, "slope_cm-1_per_GPa": 5.7, "kinetic_energy_and_motion": "N 58%, P 41%; stretches P–N"}, {"frequency_cm-1": 853, "symmetry": "B1g", "allowed_in": "Raman", "gruneisen_parameter": 0.91, "slope_cm-1_per_GPa": 7.0, "kinetic_energy_and_motion": "P 58%, N 42%; stretches P–N"}, {"frequency_cm-1": 854, "symmetry": "B2g", "allowed_in": "Raman", "gruneisen_parameter": 0.91, "slope_cm-1_per_GPa": 7.0, "kinetic_energy_and_motion": "P 58%, N 41%; stretches P–N"}, {"frequency_cm-1": 854, "symmetry": "B3u", "allowed_in": "infrared", "gruneisen_parameter": 0.93, "slope_cm-1_per_GPa": 7.2, "kinetic_energy_and_motion": "P 56%, N 43%; stretches P–N"}, {"frequency_cm-1": 854, "symmetry": "Au", "allowed_in": "neither Raman nor infrared", "gruneisen_parameter": 0.93, "slope_cm-1_per_GPa": 7.2, "kinetic_energy_and_motion": "P 56%, N 43%; stretches P–N"}, {"frequency_cm-1": 858, "symmetry": "B2u", "allowed_in": "infrared", "gruneisen_parameter": 0.77, "slope_cm-1_per_GPa": 6.0, "kinetic_energy_and_motion": "P 55%, N 44%; stretches P–N"}, {"frequency_cm-1": 860, "symmetry": "Ag", "allowed_in": "Raman", "gruneisen_parameter": 0.75, "slope_cm-1_per_GPa": 5.8, "kinetic_energy_and_motion": "P 54%, N 45%; stretches P–N"}, {"frequency_cm-1": 878, "symmetry": "B1u", "allowed_in": "infrared", "gruneisen_parameter": 0.72, "slope_cm-1_per_GPa": 5.7, "kinetic_energy_and_motion": "P 60%, N 39%; stretches P–N"}, {"frequency_cm-1": 887, "symmetry": "B3g", "allowed_in": "Raman", "gruneisen_parameter": 0.65, "slope_cm-1_per_GPa": 5.2, "kinetic_energy_and_motion": "P 53%, N 43%; stretches P–N"}, {"frequency_cm-1": 887, "symmetry": "B2u", "allowed_in": "infrared", "gruneisen_parameter": 0.63, "slope_cm-1_per_GPa": 5.1, "kinetic_energy_and_motion": "N 49%, P 47%; stretches P–N"}, {"frequency_cm-1": 889, "symmetry": "Ag", "allowed_in": "Raman", "gruneisen_parameter": 0.63, "slope_cm-1_per_GPa": 5.1, "kinetic_energy_and_motion": "P 51%, N 46%; stretches P–N"}, {"frequency_cm-1": 912, "symmetry": "B1g", "allowed_in": "Raman", "gruneisen_parameter": 0.67, "slope_cm-1_per_GPa": 5.5, "kinetic_energy_and_motion": "N 63%, P 25%; shifts NH groups"}, {"frequency_cm-1": 913, "symmetry": "B3u", "allowed_in": "infrared", "gruneisen_parameter": 0.67, "slope_cm-1_per_GPa": 5.6, "kinetic_energy_and_motion": "N 63%, P 25%; shifts NH groups"}, {"frequency_cm-1": 915, "symmetry": "B2g", "allowed_in": "Raman", "gruneisen_parameter": 0.67, "slope_cm-1_per_GPa": 5.6, "kinetic_energy_and_motion": "N 64%, P 25%; shifts NH groups"}, {"frequency_cm-1": 917, "symmetry": "Au", "allowed_in": "neither Raman nor infrared", "gruneisen_parameter": 0.67, "slope_cm-1_per_GPa": 5.6, "kinetic_energy_and_motion": "N 64%, P 25%; shifts NH groups"}, {"frequency_cm-1": 943, "symmetry": "B1u", "allowed_in": "infrared", "gruneisen_parameter": 0.53, "slope_cm-1_per_GPa": 4.5, "kinetic_energy_and_motion": "N 68%, H 19%; shifts NH groups"}, {"frequency_cm-1": 1018, "symmetry": "B3g", "allowed_in": "Raman", "gruneisen_parameter": 0.44, "slope_cm-1_per_GPa": 4.1, "kinetic_energy_and_motion": "N 53%, P 26%, H 22%; shifts NH groups"}, {"frequency_cm-1": 1031, "symmetry": "Ag", "allowed_in": "Raman", "gruneisen_parameter": 0.46, "slope_cm-1_per_GPa": 4.3, "kinetic_energy_and_motion": "N 53%, P 27%, H 20%; shifts NH groups"}, {"frequency_cm-1": 1031, "symmetry": "B2u", "allowed_in": "infrared", "gruneisen_parameter": 0.46, "slope_cm-1_per_GPa": 4.3, "kinetic_energy_and_motion": "N 53%, P 27%, H 20%; shifts NH groups"}, {"frequency_cm-1": 1057, "symmetry": "Ag", "allowed_in": "Raman", "gruneisen_parameter": 0.63, "slope_cm-1_per_GPa": 6.0, "kinetic_energy_and_motion": "N 80%, P 19%; stretches P–N"}, {"frequency_cm-1": 1057, "symmetry": "B3g", "allowed_in": "Raman", "gruneisen_parameter": 0.63, "slope_cm-1_per_GPa": 6.0, "kinetic_energy_and_motion": "N 81%, P 19%; stretches P–N"}, {"frequency_cm-1": 1060, "symmetry": "B1u", "allowed_in": "infrared", "gruneisen_parameter": 0.64, "slope_cm-1_per_GPa": 6.1, "kinetic_energy_and_motion": "N 81%, P 19%; stretches P–N"}, {"frequency_cm-1": 1060, "symmetry": "B2u", "allowed_in": "infrared", "gruneisen_parameter": 0.64, "slope_cm-1_per_GPa": 6.1, "kinetic_energy_and_motion": "N 81%, P 19%; stretches P–N"}, {"frequency_cm-1": 1076, "symmetry": "B1g", "allowed_in": "Raman", "gruneisen_parameter": 0.57, "slope_cm-1_per_GPa": 5.5, "kinetic_energy_and_motion": "N 79%, P 21%; stretches P–N"}, {"frequency_cm-1": 1076, "symmetry": "B2g", "allowed_in": "Raman", "gruneisen_parameter": 0.57, "slope_cm-1_per_GPa": 5.5, "kinetic_energy_and_motion": "N 79%, P 21%; stretches P–N"}, {"frequency_cm-1": 1077, "symmetry": "B3u", "allowed_in": "infrared", "gruneisen_parameter": 0.57, "slope_cm-1_per_GPa": 5.6, "kinetic_energy_and_motion": "N 79%, P 20%; stretches P–N"}, {"frequency_cm-1": 1077, "symmetry": "Au", "allowed_in": "neither Raman nor infrared", "gruneisen_parameter": 0.57, "slope_cm-1_per_GPa": 5.6, "kinetic_energy_and_motion": "N 79%, P 20%; stretches P–N"}, {"frequency_cm-1": 1110, "symmetry": "B1g", "allowed_in": "Raman", "gruneisen_parameter": 0.42, "slope_cm-1_per_GPa": 4.2, "kinetic_energy_and_motion": "N 94%; stretches P–N"}, {"frequency_cm-1": 1110, "symmetry": "B2g", "allowed_in": "Raman", "gruneisen_parameter": 0.42, "slope_cm-1_per_GPa": 4.2, "kinetic_energy_and_motion": "N 94%; stretches P–N"}, {"frequency_cm-1": 1117, "symmetry": "B3u", "allowed_in": "infrared", "gruneisen_parameter": 0.43, "slope_cm-1_per_GPa": 4.4, "kinetic_energy_and_motion": "N 95%; stretches P–N"}, {"frequency_cm-1": 1117, "symmetry": "Au", "allowed_in": "neither Raman nor infrared", "gruneisen_parameter": 0.43, "slope_cm-1_per_GPa": 4.4, "kinetic_energy_and_motion": "N 95%; stretches P–N"}, {"frequency_cm-1": 1138, "symmetry": "B2u", "allowed_in": "infrared", "gruneisen_parameter": 0.1, "slope_cm-1_per_GPa": 1.0, "kinetic_energy_and_motion": "N 81%, P 18%; stretches P–N"}, {"frequency_cm-1": 1138, "symmetry": "Ag", "allowed_in": "Raman", "gruneisen_parameter": 0.1, "slope_cm-1_per_GPa": 1.0, "kinetic_energy_and_motion": "N 81%, P 18%; stretches P–N"}, {"frequency_cm-1": 1241, "symmetry": "B1u", "allowed_in": "infrared", "gruneisen_parameter": -0.15, "slope_cm-1_per_GPa": -1.7, "kinetic_energy_and_motion": "N 83%; stretches P–N"}, {"frequency_cm-1": 1251, "symmetry": "B3g", "allowed_in": "Raman", "gruneisen_parameter": -0.15, "slope_cm-1_per_GPa": -1.7, "kinetic_energy_and_motion": "N 76%; stretches P–N"}, {"frequency_cm-1": 1304, "symmetry": "B3u", "allowed_in": "infrared", "gruneisen_parameter": 0.09, "slope_cm-1_per_GPa": 1.0, "kinetic_energy_and_motion": "H 83%, N 17%; turns NH groups"}, {"frequency_cm-1": 1304, "symmetry": "B1g", "allowed_in": "Raman", "gruneisen_parameter": 0.09, "slope_cm-1_per_GPa": 1.1, "kinetic_energy_and_motion": "H 83%, N 17%; turns NH groups"}, {"frequency_cm-1": 1326, "symmetry": "Au", "allowed_in": "neither Raman nor infrared", "gruneisen_parameter": 0.14, "slope_cm-1_per_GPa": 1.7, "kinetic_energy_and_motion": "H 83%, N 16%; turns NH groups"}, {"frequency_cm-1": 1326, "symmetry": "B2g", "allowed_in": "Raman", "gruneisen_parameter": 0.14, "slope_cm-1_per_GPa": 1.7, "kinetic_energy_and_motion": "H 83%, N 16%; turns NH groups"}, {"frequency_cm-1": 1361, "symmetry": "B1u", "allowed_in": "infrared", "gruneisen_parameter": 0.06, "slope_cm-1_per_GPa": 0.8, "kinetic_energy_and_motion": "H 74%, N 20%; turns NH groups"}, {"frequency_cm-1": 1380, "symmetry": "B2u", "allowed_in": "infrared", "gruneisen_parameter": 0.08, "slope_cm-1_per_GPa": 1.0, "kinetic_energy_and_motion": "H 75%, N 21%; turns NH groups"}, {"frequency_cm-1": 1380, "symmetry": "Ag", "allowed_in": "Raman", "gruneisen_parameter": 0.08, "slope_cm-1_per_GPa": 1.0, "kinetic_energy_and_motion": "H 75%, N 21%; turns NH groups"}, {"frequency_cm-1": 1393, "symmetry": "B3g", "allowed_in": "Raman", "gruneisen_parameter": 0.06, "slope_cm-1_per_GPa": 0.7, "kinetic_energy_and_motion": "H 60%, N 30%; turns NH groups"}, {"frequency_cm-1": 3372, "symmetry": "B1g", "allowed_in": "Raman", "gruneisen_parameter": -0.23, "slope_cm-1_per_GPa": -7.0, "kinetic_energy_and_motion": "H 93%; stretches N–H"}, {"frequency_cm-1": 3372, "symmetry": "B3u", "allowed_in": "infrared", "gruneisen_parameter": -0.23, "slope_cm-1_per_GPa": -7.0, "kinetic_energy_and_motion": "H 93%; stretches N–H"}, {"frequency_cm-1": 3373, "symmetry": "B2g", "allowed_in": "Raman", "gruneisen_parameter": -0.23, "slope_cm-1_per_GPa": -6.9, "kinetic_energy_and_motion": "H 93%; stretches N–H"}, {"frequency_cm-1": 3373, "symmetry": "Au", "allowed_in": "neither Raman nor infrared", "gruneisen_parameter": -0.23, "slope_cm-1_per_GPa": -6.9, "kinetic_energy_and_motion": "H 93%; stretches N–H"}, {"frequency_cm-1": 3382, "symmetry": "B2u", "allowed_in": "infrared", "gruneisen_parameter": -0.2, "slope_cm-1_per_GPa": -6.0, "kinetic_energy_and_motion": "H 93%; stretches N–H"}, {"frequency_cm-1": 3382, "symmetry": "Ag", "allowed_in": "Raman", "gruneisen_parameter": -0.2, "slope_cm-1_per_GPa": -6.0, "kinetic_energy_and_motion": "H 93%; stretches N–H"}, {"frequency_cm-1": 3385, "symmetry": "B1u", "allowed_in": "infrared", "gruneisen_parameter": -0.19, "slope_cm-1_per_GPa": -5.9, "kinetic_energy_and_motion": "H 93%; stretches N–H"}, {"frequency_cm-1": 3389, "symmetry": "B3g", "allowed_in": "Raman", "gruneisen_parameter": -0.19, "slope_cm-1_per_GPa": -5.7, "kinetic_energy_and_motion": "H 93%; stretches N–H"}], "bulk_modulus_GPa": 110, "percent_change_of_axes_for_1_percent_of_volume": {"a": 0.31, "b": 0.25, "c": 0.45}}, "structure": {"cell": {"a": 8.441, "b": 4.838, "c": 21.483}, "sites": [["Mg", "4a", 0, 0, 0], ["P", "8f", 0, 0.0965, 0.2889], ["P", "16g", 0.1646, 0.0041, 0.413], ["N", "8f", 0, 0.0772, 0.774], ["N", "8f", 0, 0.13, 0.4377], ["N", "16g", 0.1525, 0.0212, 0.3343], ["N", "16g", 0.1844, 0.1844, 0.0658], ["H", "16g", 0.2398, 0.0154, 0.1872]], "relaxed_in": "r²SCAN", "starting_structure": "a calculated one from the Materials Project"}, "ground_state": {"method": "r²SCAN", "program": "dft", "energy_above_hull_meV_per_atom": 0, "magnetic_order": "none"}, "notes_on_the_results": {"notes": ["The line at 409 cm⁻¹ moves too unevenly on the two sides to have a single slope. Squeezing and stretching give Grüneisen parameters of 1.06 and 0.63. Any other figure for such a line is the mean of the two sides', and counts as no value.", "A separate calculation of its harmonic spectrum, by frozen waves, found no imaginary mode at its own wavevectors."]}, "run_times": {"this_property": ["r²SCAN relaxation in a fixed cell, 6 runs (46 atoms, 96 k-points): from 21 s (2 steps) to 68 s (6 steps) on 16 vCPUs, summing to 4.4 min.", "r²SCAN DFPT Γ-point phonons with their ground state, 3 runs (46 atoms, 24 k-points): 42 s to 2.8 min each on 16 vCPUs, summing to 5.5 min.", "Together these used 2.6 vCPU-hours."]}}